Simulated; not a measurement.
{"formula": "Ca4Ag2Ge", "space_group": "R-3m", "property": "Bader charges", "method": {"name": "r²SCAN, with Bader's analysis of the density", "program": "our DFT code", "known_error": "In our tests on over 100 crystals, our DFT code's and VASP's mean charges of an element differed by 0.01 e in the median, and by about 0.3 e at most, in perchlorates, where our DFT code's match a calculation with all the electrons."}, "notes": ["A Bader charge is not an oxidation state: in a salt it's usually smaller, and in an alloy it also counts how the atoms share the space.", "Our own script averages the atoms' charges, and gives any maximum of the density on a bond between two like atoms of a non-metal or metalloid to those atoms.", "Electrons between the atoms, as in an electride, count as an atom's unless the density has a maximum there."], "values": {"mean_charges_e": {"Ca": 1.3, "Ag": -1.69, "Ge": -1.83}, "mean_basin_volumes_Å3": {"Ca": 16.7, "Ag": 44.6, "Ge": 37.1}}, "structure": {"cell": {"a": 5.136, "c": 25.345}, "sites": [["Ca", "6c", 0, 0, 0.1238], ["Ca", "6c", 0, 0, 0.3742], ["Ag", "6c", 0, 0, 0.2487], ["Ge", "3a", 0, 0, 0]], "relaxed_in": "r²SCAN", "starting_structure": "a calculated one from the Alexandria database"}, "ground_state": {"method": "r²SCAN", "program": "our DFT code", "energy_above_hull_meV_per_atom": 113, "magnetic_order": "none"}, "run_times": {"this_property": ["Our DFT code, r²SCAN single point with Bader charges (7 atoms, 500 k-points): 16 s on 4 vCPUs (Intel Xeon)."]}}